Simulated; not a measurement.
{"formula": "LaSbO", "space_group": "C2/m", "property": "band gap", "method": {"name": "HSE06, without phonons or spin–orbit coupling, but for the values that name the coupling", "program": "dft", "known_error": "In our tests HSE06 closed several narrow gaps, of up to 0.3 eV, and an optical one of 0.75 eV. A zero can also be false where the real crystal has a lower symmetry."}, "notes": ["The calculation keeps the crystal's symmetry, so it could miss a gap that needs orbitals or charges to order, or atoms to pair."], "caution": "The crystal's structure or ground state is in some doubt; see the notes after the results.", "structure": {"cell": {"a": 6.008, "b": 5.99, "c": 7.946, "beta": 91.96}, "sites": [["La", "4i", 0.244, 0, 0.8568], ["Sb", "4i", 0.2685, 0, 0.4447], ["O", "4g", 0, 0.2497, 0]], "relaxed_in": "r²SCAN", "starting_structure": "a calculated one from the Alexandria database"}, "values": {"band_gap_eV": 0.0, "band_gap_with_spin_orbit_eV": 0.0}, "ground_state": {"method": "r²SCAN", "program": "dft", "energy_above_hull_meV_per_atom": 7, "band_gap_eV": 0.0, "band_gap_with_spin_orbit_eV": 0.0, "magnetic_order": "none"}, "notes_on_the_results": {"notes": ["The valence and conduction bands overlap, by at least 0.05 eV.", "When HSE06 is made self-consistent with spin–orbit coupling, any gap is still under 0.05 eV.", "The remaining notes are on the crystal's structure and ground state.", "The ground state's bands, in r²SCAN, touch or overlap only slightly, and that functional can close a real gap."]}, "run_times": {"this_property": ["HSE06 single point with band energies (6 atoms, 128 k-points, bands at 9 k-points): 32 s on 16 vCPUs (AMD EPYC).", "HSE06+SOC single point with band energies (6 atoms, 128 k-points, bands at 3 k-points): 3.8 min on 16 vCPUs (AMD EPYC).", "Together these used 70 vCPU-minutes."]}}